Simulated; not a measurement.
{"film": "amorphous In–Ga–Zn oxide (In:Ga:Zn = 5:1:6)", "defect": "an oxygen vacancy", "method": "Plane-wave PAW DFT in VASP 6.6.1, with the potentials In_d, Ga_d_GW, Zn, O and H, at 450 eV, in a periodic amorphous cell of about 72 metal atoms, made self-consistent at the one k-point (¼, ¼, ¼). Each run begins with a rough one in PBEsol, which in a charged cell gives a BRMIX warning, as it starts from neutral atoms. Every run is a single point at a structure that r²SCAN relaxed in our DFT code, in a cell that a learned potential had quenched. A defect's structure is a minimum from a search about one site. It needn't be the lowest there, nor its charge the stable one. The cell has one defect for about 100 O, and a uniform background cancels any charge. Its O are matched to the perfect film's by the least movement, which also names any vacant site, and a distance from the defect is from the nearest of that site and its H. The O K edge is the absorption of X-rays by one O's 1s electron, in the dipole approximation, as the mean of three polarisations. The cell is made self-consistent, without spin, with a whole 1s electron or half of one taken from that O and from the cell, in the meta-GGA r²SCAN or LAK. With that density held, the empty levels are found at four special k-points. A line's energy is its level, plus the cost in total energy of the whole hole in the same functional, plus one constant for each method, which puts crystalline ZnO's highest peak at 537.6 eV, the median of seven published spectra, which span 1.1 eV. Lines are Gaussians, 1 eV wide at half height, and there are no vibrations or excitations of a second electron. Everything is for 528 to 548 eV. The edge is where the cross-section first reaches 0.25 Mb, the mean energy is weighted by it, and a peak is a maximum that stands out by 3% of the highest. An initial-state shift is the depth of r²SCAN's 1s level with no hole, less the mean in the perfect cell. For that, the levels of the half of the atoms that lie furthest from the defect are aligned with the perfect cell's. The O is the hydroxyl's, or at a vacancy the one within 4 Å whose level the vacancy changes most, up or down. It's compared with the O at the same site of the perfect film. A film's spectrum would be the mean over all its O. In, Ga and Zn count as bonded to O within 2.65, 2.35 and 2.5 Å, and to H within 2.45, 2.2 and 2.25, and H to O within 1.3.", "film's_making": "The film is modelled by 7 cubic, periodic and stoichiometric cells of 162 atoms, with no surface and no hydrogen of their own. A learned potential cooled each from a melt, at 10 K/ps from 1,900 to 700 K, at no pressure. 1 more of this film's cells was dropped for beginning to crystallise. r²SCAN relaxed the cells to zero pressure, though a cube keeps a shear stress of about 1 GPa, and aged them: it put a vacancy (neutral, and +2) or a proton at each O, or a hydride beside each metal atom, relaxed, undid that and relaxed again, and kept any form that was over 0.04 eV lower with no O–O or metal–metal bond. A wider search can still find lower ones. A sputtered or ALD film isn't made so, and its structure may differ.", "known_errors": "At three sites in r²SCAN with a whole hole, a 3×3×3 mesh in place of the four k-points changed the cross-section by 1% on average, and moved the edge and peaks by at most 0.1 eV, though a faint peak can come or go. No larger cell was tried, and no second code has repeated a spectrum.", "lab_check": "Six measured peaks of crystalline β-Ga₂O₃, In₂O₃ and Mg(OH)₂ were compared with our nearest ones. On the scale that we had fixed beforehand, from the highest peaks of ZnO and MgO, r²SCAN's with a whole hole were 1.0 eV off on average, or 30% of the peaks' spacing, which misses our bar of 15%. That matched different peaks of MgO, so after seeing the spectra we set the scale here on ZnO alone. On it the miss is 0.5 eV (15%) with a whole hole in either functional, which is no fresh test. Half a hole does as well on the oxides, but gives no separate first peak in the hydroxide. The heights weren't checked, and we found no measured spectrum of a film like these or of a defect.", "series": "O K edges: oxygen vacancies in amorphous In–Ga–Zn oxide (In:Ga:Zn = 5:1:6)", "cell": {"name": "cell 3, site 131", "atoms_with_no_defect": "In30 Ga6 Zn36 O90", "side_Å": 12.78, "film's_density_g/cm³": 6.14}, "charge": "0", "metals_about_the_vacant_site_in_the_perfect_film": "In3Zn", "atoms_within_4_Å_of_the_defect_or_described_below,_by_their_numbers_in_this_cell,_xyz_in_Å": "the vacant site: 0.00 0.00 0.00; In 27: -1.35 -0.15 -0.74; Zn 44: 1.30 -0.68 -1.12; In 7: -0.02 2.29 0.52; O 139: 0.40 1.18 2.27; O 110: -2.08 1.65 0.39; In 2: -0.07 -0.95 2.77; O 87: 0.55 -2.59 -1.45; O 148: -2.28 -2.02 -0.05; O 96: 2.24 2.02 0.50; O 144: 1.09 0.24 -2.96; O 131: 0.44 -2.68 1.63; O 150: 0.36 2.91 -1.48; O 99: 3.10 -0.96 -0.52; Zn 59: -0.71 -3.22 0.12; O 88: -1.74 -1.04 -2.74; O 135: -2.18 -0.81 2.60; Ga 31: 2.30 1.66 2.50; Zn 62: 3.79 0.74 0.31; In 10: 0.17 -1.89 -3.46", "about_this_form": ["In r²SCAN this form's highest filled level lies 0.3 to 0.7 eV under the conduction edge. ", "The perfect film here is a lower form of the cell, to which the search for this defect led."], "O": "atom 139", "is": "the most changed O within 4 Å", "neighbours_(and_how_many_O_each_metal_has)": "Ga at 1.97 Å (5 O), Zn at 2.06 Å (5 O), In at 2.11 Å (5 O), In at 2.24 Å (6 O)", "from_the_defect_Å": 2.59, "in_the_perfect_film": "Ga at 1.94 Å (5 O), Zn at 1.99 Å (5 O), In at 2.07 Å (6 O), In at 2.20 Å (5 O)", "moved_from_there_Å": 0.27, "initial-state_shift_in_r²SCAN_eV": 0.45, "of_which_the_change_from_the_perfect_film_eV": 0.18, "absorption_in_the_perfect_film": {"cross-section_in_Mb_at_every_0.5_eV_from_528_eV": {"r²SCAN, whole hole": "0.00 0.00 0.00 0.00 0.00 0.01 0.03 0.08 0.18 0.38 0.66 0.80 0.83 0.83 0.80 0.89 0.92 0.84 0.77 0.76 0.76 0.74 0.70 0.66 0.64 0.62 0.56 0.49 0.43 0.42 0.40 0.39 0.37 0.36 0.34 0.33 0.32 0.32 0.32 0.34 0.35", "r²SCAN, half a hole": "0.00 0.00 0.00 0.00 0.01 0.03 0.06 0.12 0.23 0.40 0.60 0.79 0.88 0.80 0.78 0.88 0.91 0.91 0.93 0.95 0.96 0.96 0.88 0.81 0.77 0.76 0.72 0.62 0.56 0.53 0.51 0.49 0.45 0.44 0.41 0.39 0.38 0.38 0.38 0.38 0.37", "LAK, whole hole": "0.00 0.00 0.00 0.00 0.00 0.01 0.03 0.09 0.20 0.42 0.67 0.78 0.80 0.79 0.79 0.88 0.88 0.80 0.73 0.72 0.72 0.70 0.65 0.61 0.61 0.59 0.54 0.47 0.42 0.40 0.39 0.38 0.37 0.36 0.34 0.32 0.32 0.32 0.33 0.34 0.34"}, "peaks_in_eV_(and_Mb)": {"r²SCAN, whole hole": "534.2 (0.84), 535.8 (0.92)", "r²SCAN, half a hole": "534.0 (0.88), 538.2 (0.97)", "LAK, whole hole": "534.2 (0.80), 535.7 (0.90)"}, "edge_eV": {"r²SCAN, whole hole": 532.22, "r²SCAN, half a hole": 532.07, "LAK, whole hole": 532.14}, "mean_energy_eV": {"r²SCAN, whole hole": 538.69, "r²SCAN, half a hole": 538.93, "LAK, whole hole": 538.68}}, "absorption_with_the_defect": {"cross-section_in_Mb_at_every_0.5_eV_from_528_eV": {"r²SCAN, whole hole": "0.00 0.00 0.00 0.00 0.00 0.01 0.04 0.16 0.38 0.62 0.69 0.68 0.87 1.08 0.99 0.85 0.78 0.72 0.69 0.67 0.65 0.62 0.61 0.60 0.60 0.56 0.49 0.44 0.39 0.35 0.36 0.42 0.45 0.44 0.41 0.36 0.33 0.32 0.33 0.35 0.36", "r²SCAN, half a hole": "0.00 0.00 0.00 0.00 0.01 0.03 0.10 0.23 0.46 0.64 0.67 0.71 0.94 1.07 0.99 0.90 0.88 0.90 0.91 0.87 0.82 0.80 0.76 0.74 0.73 0.70 0.63 0.54 0.45 0.43 0.48 0.52 0.53 0.52 0.47 0.40 0.38 0.39 0.40 0.39 0.37", "LAK, whole hole": "0.00 0.00 0.00 0.00 0.00 0.01 0.06 0.20 0.42 0.63 0.66 0.67 0.88 1.03 0.92 0.82 0.75 0.68 0.66 0.64 0.61 0.58 0.57 0.57 0.57 0.54 0.48 0.43 0.39 0.35 0.36 0.41 0.45 0.44 0.40 0.35 0.33 0.32 0.33 0.35 0.35"}, "peaks_in_eV_(and_Mb)": {"r²SCAN, whole hole": "534.6 (1.08), 544.0 (0.45)", "r²SCAN, half a hole": "534.5 (1.07), 544.1 (0.53)", "LAK, whole hole": "534.5 (1.03), 544.1 (0.45)"}, "edge_eV": {"r²SCAN, whole hole": 531.72, "r²SCAN, half a hole": 531.55, "LAK, whole hole": 531.64}, "mean_energy_eV": {"r²SCAN, whole hole": 538.53, "r²SCAN, half a hole": 538.66, "LAK, whole hole": 538.52}}, "change_from_the_perfect_film_eV": {"edge": {"r²SCAN, whole hole": -0.5, "r²SCAN, half a hole": -0.52, "LAK, whole hole": -0.5}, "mean energy": {"r²SCAN, whole hole": -0.16, "r²SCAN, half a hole": -0.27, "LAK, whole hole": -0.16}}, "run_times": ["r²SCAN ground state, with core levels and field gradients, in VASP, 2 runs (161 to 162 atoms): 405 to 690 s each on 16 vCPUs (AMD EPYC, Intel Xeon).", "r²SCAN single point with a core hole, and its absorption at that density, in VASP, 2 runs (161 to 162 atoms): 1,443 to 1,946 s each on 16 vCPUs (AMD EPYC, Intel Xeon).", "r²SCAN single point with half a core hole, and its absorption at that density, in VASP, 2 runs (161 to 162 atoms): 1,919 to 2,061 s each on 16 vCPUs (AMD EPYC).", "LAK single point with a core hole, and its absorption at that density, in VASP, 2 runs (161 to 162 atoms): 2,017 to 2,235 s each on 16 vCPUs (AMD EPYC, Intel Xeon).", "LAK ground state, with core levels and field gradients, in VASP, 2 runs (161 to 162 atoms): 776 to 823 s each on 16 vCPUs (AMD EPYC)."]}